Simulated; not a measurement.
{"formula": "Li2TcBr6", "space_group": "R-3", "property": "electric field gradients and quadrupole couplings", "method": {"name": "r²SCAN+rVV10", "program": "dft", "known_error": "In our tests on 74 crystals, none a known magnet or with a U, 83 quadrupole couplings lay typically 10% from the measured ones, but small ones can be far off, and in four salts with nearly degenerate d orbitals Fe's Mössbauer splittings were mostly 1.6 to 3 times too large."}, "notes": ["The gradients are for atoms at rest. Vzz is the tensor's principal value of largest size. A coupling is the size of eQVzz/h, for the isotope's tabulated quadrupole moment Q (Stone, IAEA, INDC(NDS)-0833, 2021).", "The gradients are those of the magnetic state, whose order, uneven filling of the orbitals or slight distortion can give a site a gradient or an asymmetry that the structure's symmetry forbids. Where it makes a site's atoms differ, the largest is given. An NQR line leaves out the hyperfine field of that order, which would split it.", "The remaining notes are on the crystal's structure and ground state.", "Without a U, the gap in r²SCAN+rVV10 of a compound with moments on an open d shell can be several times too narrow.", "r²SCAN+rVV10 can choose the wrong magnetic order, or give one to a crystal that really has none."], "values": {"sites": {"Li": {"Vzz_1e21_V_per_m2": 0.0}, "Tc": {"Vzz_1e21_V_per_m2": -0.21, "asymmetry": 0.69, "isotope": "99Tc", "quadrupole_coupling_size_MHz": 0.659, "highest_NQR_line_MHz": 0.106}, "Br": {"Vzz_1e21_V_per_m2": 30.2, "asymmetry": 0.03, "Vzz_axis": "towards a neighbouring Tc", "isotope": "79Br", "quadrupole_coupling_size_MHz": 226, "highest_NQR_line_MHz": 113}}}, "structure": {"cell": {"a": 6.546, "c": 18.326}, "sites": [["Li", "6c", 0, 0, 0.3319], ["Tc", "3a", 0, 0, 0], ["Br", "18f", 0.0038, 0.3155, 0.0801]], "relaxed_in": "r²SCAN+rVV10", "starting_structure": "a calculated one, made by putting other elements into a structure from the Materials Project or the Crystallography Open Database and relaxing it with the learned potential PET-OMat"}, "ground_state": {"method": "r²SCAN+rVV10", "program": "dft", "energy_above_hull_meV_per_atom": 0, "magnetic_order": "antiferromagnetic"}, "notes_on_the_results": {"notes": ["Among the atoms of Br, Vzz lies along 3 different directions.", "By Löwdin's projections, Br's p orbital along the axis of Vzz holds 1.62 electrons, and the two across it 1.90 each on average. These counts move charge from anions to cations, so they compare only between sites with like neighbours, and to about 0.03 electron. In our tests such counts followed large changes of a gradient, but not always those of about 10%.", "At Li, Vzz is under 0.005 in size, and is counted as zero."]}, "run_times": {"this_property": ["r²SCAN+rVV10 single point with electric field gradients (18 atoms, 100 k-points, spin-polarised): 41 s on 16 vCPUs (Intel Xeon).", "r²SCAN+rVV10 single point (18 atoms, 100 k-points, spin-polarised): 49 s on 16 vCPUs (Intel Xeon).", "Together these used 24 vCPU-minutes."]}}